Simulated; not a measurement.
{"formula": "Ca6Sn2Ge", "space_group": "P-62m", "property": "surface energy and work function", "of": {"face": "(1 0 -1 0)", "termination": "Ca, with Sn at 0.57 Å beneath it as cut"}, "method": {"name": "r²SCAN on a slab", "program": "dft", "known_error": "In our r²SCAN tests, work functions were 0.2 eV too low on average and up to 0.7 (37 faces of 16 crystals), and five elements' mean surface energies within 21% of measurement; compounds' are untested."}, "notes": ["The surface stress is rough: in our test on one face of a metal, it went from 0.8 to 1.9 N/m with the mesh and the thickness.", "The cut breaks 15.5 Ca–Sn (3.16 to 3.42 Å) and 10.3 Ca–Ca (3.65 Å) bonds per nm², for the two new faces together.", "The slab is bare and stoichiometric. A learned potential (PET-OMat) chose its cut and starting positions, from which r²SCAN relaxed it. A reconstruction may have been missed, and no other thickness was tried.", "The values leave out spin–orbit coupling."], "caution": "The crystal's structure or ground state is in some doubt; see the notes after the results.", "values": {"surface_energy_J_per_m2": 0.79, "work_function_eV": 2.73, "tensile_surface_stress_averaged_over_directions_N_per_m": 0.0, "outer_atoms_move_out_from_slab_middle_A": {"Ca": -0.09}}, "structure": {"cell": {"a": 8.243, "c": 4.709}, "sites": [["Ca", "3f", 0.2473, 0, 0], ["Ca", "3g", 0.5864, 0, 0.5], ["Sn", "2c", "1/3", "2/3", 0], ["Ge", "1b", 0, 0, 0.5]], "relaxed_in": "r²SCAN", "starting_structure": "a calculated one from the Alexandria database", "slab": {"atoms": 18, "thickness_A": 14.3, "surface_cell": {"a": 4.71, "b": 8.24, "gamma": 90.0}}}, "ground_state": {"method": "r²SCAN", "program": "dft", "energy_above_hull_meV_per_atom": 34, "magnetic_order": "none"}, "notes_on_the_results": {"notes": ["Another cut of this face gives 0.82 J/m².", "The remaining notes are on the crystal's structure and ground state.", "In r²SCAN, a gap as narrow as this crystal's is often half the real one, or less."]}, "run_times": {"this_property": ["The learned potential PET-OMat, first guess at the structure, which DFT may not use (9 atoms): 11 s on 4 vCPUs (AMD EPYC).", "The learned potential PET-OMat, screening and relaxations of candidate slabs, 3 runs (at most 112 atoms): from 34 s (1 face) to 5.4 min (11 faces) on 16 vCPUs (AMD EPYC), summing to 6.7 min.", "r²SCAN relaxation in a fixed cell, 5 runs (cell with vacuum): from 34 s (27 atoms, 25 k-points, 5 steps) to 1.7 min (36 atoms, 24 k-points, 4 steps) on 16 vCPUs (Intel Xeon), summing to 5.9 min.", "r²SCAN single point, 6 runs: from 32 s (27 atoms, 49 k-points, cell with vacuum) to 3.0 min (36 atoms, 36 k-points, cell with vacuum) on 16 vCPUs (Intel Xeon), summing to 9.8 min.", "r²SCAN single point, 3 runs (9 atoms): from 69 s (686 k-points) to 3.9 min (840 k-points) on 4 vCPUs (Intel Xeon), summing to 8.5 min.", "r²SCAN single point with band energies (36 atoms, 36 k-points, bands at 14 k-points, cell with vacuum): 3.4 min on 16 vCPUs (Intel Xeon).", "Together these used 7.5 vCPU-hours.", "These runs were for 5 cuts of its faces together."]}}